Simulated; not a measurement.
{"step": "H in the O vacancy → the vacancy + H on a nearby anion, in a cell of charge +1", "site": "a vacancy of O", "place": "0.8 Å into the amorphous SiO₂ from interface 1, amorphous ZrO₂ under amorphous SiO₂", "stack": "amorphous ZrO₂ on amorphous SiO₂", "series": ["the step H in the O vacancy → the vacancy + H on a nearby anion, in a cell of charge +1, at the O vacancy of amorphous SiO₂ in a stack of amorphous ZrO₂ on amorphous SiO₂, by its depth at interface 1, amorphous ZrO₂ under amorphous SiO₂", "H in the O vacancy → the vacancy + H on a nearby anion, in a cell of charge +1, at the vacancy that O83 leaves in a stack of amorphous HfO₂ on amorphous SiO₂, and in stacks of the same bonding, by the share of Zr among Hf and Zr"], "model": "The clean cell has 225 atoms and is 11.0 × 11.0 Å in the plane. It repeats 12 Å of amorphous ZrO₂ and 12 Å of amorphous SiO₂, with no vacuum. The periodic stack has 12 Å of amorphous ZrO₂ and 12 Å of amorphous SiO₂, with two abrupt interfaces and no hydrogen. Both glasses were melted and quenched together, with walls to keep their cations from mixing, on the learned potential NEP89, and then annealed on the learned potential PET-MAD, while a restraint kept the layers from polarising along the normal. This one was chosen from 12 that r²SCAN relaxed, by their energies, gaps, built-in fields and odd coordinations. It was made with Hf, of which Zr then replaced all. r²SCAN aged it by keeping whichever of 483 local disturbances lowered it, and relaxed its atoms and its period at a fixed area. It is one model of many possible local structures.", "method": "Plane-wave PAW DFT in our DFT code, with waves that fade out about a cutoff of 510 eV and end at 561, the one k-point (¼, ¼, ¼) and 0.01 eV of Gaussian smearing. A model of springs sketched routes for this step, with its possible partners and the sides from which they meet. A learned potential followed those, and proposed 4 routes. The meta-GGA r²SCAN took a single point at each one's top, and relaxed the ends of the lowest 3, with all atoms free in a fixed lattice. It ran a climbing-image nudged elastic band of five inner images on 1 of them. That path dipped under an end, so it was run again from the dip. The screened hybrid HSE06 then relaxed that route's ends and band again. The values in the double range-separated hybrid HISS are single points on HSE06's structures. A charge's periodic images are removed by this study's own solution of Komsa and Pasquarello's model for layered dielectrics. A band edge is the bulk's in the same functional, lined up by the potential in its layer. Every functional's start, top and end were solved with a search for lower electronic states. This is one step at one site of one model, and another mechanism can be lower. The energies have no vibrations, tunnelling or temperature.", "known_errors": "Against 10 measured activation energies of H₂'s reaction with dangling bonds and of the H's loss, with zero-point terms, HSE06 was 0.35 eV off on average (16% of their size). That missed our marks, but beat predicting no change between like cases. The others' mean misses were: HISS 0.36 eV (17%), r²SCAN 0.39 eV (18%). At the Si and Ge of a channel, its barriers counted from H₂ in the gas were on average 0.33 eV too low (21%), and its energies to free an H atom 0.48 eV too high (18%). Some of the measured barriers count from H₂ dissolved in the oxide, which could move that first error by 0.1 eV (6%) either way. Those are all in Si, SiGe, SiC or SiO₂, and no other material's, passivant's or step's energy was checked. In 162 cases drawn at random, a wider search from another seed found a top over 0.1 eV lower in r²SCAN for 11, by up to 1.05 eV (65% of its barrier). In 124 cases, VASP's r²SCAN barrier on the same structures differed by 0.01 eV on average (0.9%).", "conventions": "The reaction energy is the end's less the start's. Each is this route's own local minimum, with the reactants or the products side by side, and their lowest form can lie well under it. Atoms keep their numbers in the clean stack, but for added ones and the site's own H, which follow those, and z runs across the layers. Each near atom is given in one periodic image, so a bond may cross the cell's edge. An IAO charge is an atom's charge in our DFT code's intrinsic atomic orbitals. This thin cell's gap is wider than the bulk's, so it can hold a carrier on atoms that it would leave in a thick layer.", "bonds_in_HSE06": {"broken": ["Si131–H226", "Si134–H226"], "formed": ["Zr23–O58", "Si131–Si134", "O161–H226"]}, "barrier_eV": {"HSE06": 1.08, "HISS": 1.23, "r²SCAN": 1.1}, "reverse_barrier_eV": {"HSE06": 1.71, "HISS": 1.87, "r²SCAN": 1.65}, "reaction_energy_eV": {"HSE06": -0.63, "HISS": -0.64, "r²SCAN": -0.54}, "agreement_of_the_functionals": {"spread_of_the_barrier": "0.15 eV, or 14% of HSE06's barrier", "all_give_the_reaction_energy_one_sign": true}, "paths": {"HSE06": {"distance_along_it_angstrom": [0.0, 0.75, 1.55, 2.32, 3.2, 4.12, 5.02], "uncorrected_energy_eV": [0.0, 0.12, 1.11, 0.14, -0.23, -0.49, -0.6], "lengths_angstrom": {"Zr23–O58": [3.38, 3.41, 3.44, 3.33, 3.1, 2.74, 2.48], "O58–H226": [2.43, 2.39, 2.29, 2.36, 2.93, 3.39, 3.49], "Si131–Si134": [2.89, 2.82, 2.52, 2.33, 2.29, 2.27, 2.26], "Si131–H226": [1.55, 1.55, 1.86, 2.37, 2.78, 3.42, 3.92], "Si134–H226": [1.59, 1.58, 1.78, 2.23, 2.89, 3.61, 3.99], "O161–H226": [2.59, 2.26, 1.37, 0.97, 0.96, 0.96, 0.97]}}, "r²SCAN": {"distance_along_it_angstrom": [0.0, 0.77, 1.53, 2.28, 3.16, 4.05, 5.01], "uncorrected_energy_eV": [0.0, 0.16, 1.13, 0.27, -0.11, -0.38, -0.51], "lengths_angstrom": {"Zr23–O58": [3.36, 3.39, 3.41, 3.29, 3.01, 2.65, 2.48], "O58–H226": [2.44, 2.4, 2.3, 2.34, 2.89, 3.35, 3.51], "Si131–Si134": [2.9, 2.81, 2.52, 2.33, 2.29, 2.27, 2.26], "Si131–H226": [1.54, 1.55, 1.87, 2.39, 2.76, 3.34, 3.93], "Si134–H226": [1.59, 1.59, 1.79, 2.22, 2.84, 3.53, 4.0], "O161–H226": [2.59, 2.21, 1.37, 0.98, 0.97, 0.97, 0.97]}}}, "hydrogen's_vibrations_in_r²SCAN": {"moving_atoms_with_all_others_held": ["H226"], "harmonic_modes_per_cm": {"start": [839, 1215, 2256], "top": ["1147i", 1139, 1514], "end": [563, 1067, 3532]}, "zero_point_energy_to_add_eV": {"barrier": {"H": -0.103, "D": -0.073}, "reverse_barrier": {"H": -0.156, "D": -0.11}, "reaction_energy": {"H": 0.053, "D": 0.037}}}, "rates": {"about": "Estimates as (kT/h) exp(−barrier/kT), with any zero-point term above, and with no entropy or tunnelling. They are for atoms that already lie as at that end, so the supply of a reactant isn't in them. A barrier under 0.15 eV has none, nor has a path with no top between its ends, or an end that is held or that lies over a dip. The isotope ratio is from the harmonic partition functions of the modes above. An error of 0.1 eV is a factor of 18 at 125 °C, and of 6 at 400 °C.", "forward at 125 °C": {"log10_per_second": {"HSE06": 0.6, "HISS": -1.3, "r²SCAN": 0.3}, "spread_in_decades": 1.9, "rate_over_that_with_D_for_every_moving_H": 2.5}, "forward at 400 °C": {"log10_per_second": {"HSE06": 5.8, "HISS": 4.7, "r²SCAN": 5.7}, "spread_in_decades": 1.1, "rate_over_that_with_D_for_every_moving_H": 1.9}, "reverse at 125 °C": {"log10_per_second": {"HSE06": -6.8, "HISS": -8.8, "r²SCAN": -6.0}, "spread_in_decades": 2.8, "rate_over_that_with_D_for_every_moving_H": 4.3}, "reverse at 400 °C": {"log10_per_second": {"HSE06": 1.5, "HISS": 0.3, "r²SCAN": 2.0}, "spread_in_decades": 1.7, "rate_over_that_with_D_for_every_moving_H": 2.5}}, "electrons_in_HSE06": {"gap of amorphous ZrO₂, eV": 5.06, "start": {"iao_charges": {"H226": -0.24, "Si131": 1.7, "Si134": 1.75, "Zr23": 1.65, "O58": -0.9}}, "top": {"iao_charges": {"H226": 0.14, "Si131": 1.47, "Si134": 1.53, "Zr23": 1.66, "O58": -0.91}, "localised orbitals over the valence edge of amorphous ZrO₂": [{"eV": -0.35, "spin": "both", "filling": 1.0, "largest_shares": {"O161": 0.13, "H226": 0.13, "O196": 0.08, "Si131": 0.08}}]}, "end": {"iao_charges": {"H226": 0.41, "Si131": 1.34, "Si134": 1.38, "Zr23": 1.68, "O58": -0.89}, "localised orbitals over the valence edge of amorphous ZrO₂": [{"eV": 0.11, "spin": "both", "filling": 1.0, "largest_shares": {"Si134": 0.21, "Si131": 0.21, "O196": 0.1, "O95": 0.1}}]}}, "ends_in_HSE06": {"start": [{"atom": "H226", "bonds_angstrom": {"Si131": 1.548, "Si134": 1.587}, "bond_angles_degrees": [134.4]}, {"atom": "Si131", "bonds_angstrom": {"H226": 1.548, "O71": 1.579, "O61": 1.594, "O76": 1.606}, "bond_angles_degrees": [93.3, 103.3, 108.1, 112.1, 117.0, 119.3]}, {"atom": "Si134", "bonds_angstrom": {"O95": 1.581, "O58": 1.587, "H226": 1.587, "O196": 1.597}, "bond_angles_degrees": [93.8, 95.7, 100.2, 113.2, 114.2, 128.9]}, {"atom": "Zr23", "bonds_angstrom": {"O77": 1.965, "O161": 1.97, "O47": 2.01, "O193": 2.083, "O180": 2.205, "O71": 2.812}}, {"atom": "O58", "bonds_angstrom": {"Si134": 1.587, "Si153": 1.665}, "bond_angles_degrees": [125.0]}], "end": [{"atom": "H226", "bonds_angstrom": {"O161": 0.968}}, {"atom": "Si131", "bonds_angstrom": {"O61": 1.624, "O76": 1.631, "O71": 1.636, "Si134": 2.257}, "bond_angles_degrees": [104.0, 107.7, 110.3, 110.4, 111.5, 112.7]}, {"atom": "Si134", "bonds_angstrom": {"O95": 1.617, "O196": 1.627, "O58": 1.677, "Si131": 2.257}, "bond_angles_degrees": [100.9, 103.1, 104.3, 107.2, 114.7, 127.0]}, {"atom": "Zr23", "bonds_angstrom": {"O77": 1.998, "O47": 2.028, "O193": 2.033, "O180": 2.222, "O161": 2.307, "O71": 2.39, "O58": 2.485}}, {"atom": "O58", "bonds_angstrom": {"Si134": 1.677, "Si153": 1.679, "Zr23": 2.485}, "bond_angles_degrees": [88.3, 109.3, 126.7]}]}, "near_atoms_in_HSE06_angstrom": {"start": {"H226": [-0.22, -0.88, 0.21], "O161": [-0.06, 1.42, -1.0], "Si134": [-1.42, -0.49, 1.17], "Si131": [0.91, -1.93, 0.26], "O58": [-2.21, 0.54, 0.25], "O71": [1.13, -1.9, -1.3], "O196": [-0.47, 0.2, 2.25], "Zr23": [-0.29, 0.2, -2.52], "O76": [2.03, -1.23, 1.17], "Si126": [-0.34, 2.82, -0.24], "O192": [0.01, 2.64, 1.33], "O95": [-2.08, -1.93, 1.2], "O180": [-2.15, -0.84, -1.94], "Si155": [0.22, 1.69, 2.6], "O61": [0.32, -3.25, 0.93], "Si153": [-3.14, 0.12, -1.07], "O47": [1.69, 0.2, -2.83], "O72": [-1.86, 3.31, -0.44], "O179": [0.6, 3.97, -0.9], "O191": [-3.43, 1.4, -1.99], "O164": [-4.43, -0.5, -0.29], "Si125": [-3.16, -3.18, 1.15], "O51": [-3.97, 0.1, 2.29], "O215": [1.04, 2.92, -3.72], "Zr1": [2.83, 1.65, -3.71], "Si129": [-5.04, 0.16, 1.07], "O210": [3.56, 2.84, -2.37]}, "top, those over 0.1 Å from the start": {"H226": [0.0, 0.0, 0.0], "O161": [0.08, 1.13, -0.76], "Si134": [-1.31, -0.5, 1.11], "Si131": [0.78, -1.67, 0.3], "O71": [1.01, -1.62, -1.29], "O196": [-0.54, 0.23, 2.33], "Zr23": [-0.27, 0.07, -2.55], "O76": [2.01, -1.1, 1.18], "Si126": [-0.27, 2.66, -0.19], "O61": [0.35, -3.11, 0.88], "O47": [1.67, 0.22, -2.93], "O72": [-1.76, 3.14, -0.53], "O179": [0.71, 3.73, -0.93]}, "end, those over 0.1 Å from the start": {"H226": [1.32, 1.82, -1.1], "O161": [0.39, 1.64, -0.92], "Si134": [-1.07, -0.62, 0.96], "Si131": [0.79, -1.76, 0.39], "O58": [-1.72, 0.33, -0.27], "O71": [0.99, -1.6, -1.22], "O196": [-0.58, 0.4, 2.13], "Zr23": [-0.39, 0.0, -2.34], "Si126": [-0.31, 3.0, -0.16], "O192": [0.01, 2.85, 1.39], "O95": [-2.14, -1.82, 1.11], "O180": [-2.33, -1.07, -2.11], "Si155": [0.16, 1.79, 2.6], "O61": [0.46, -3.29, 0.83], "Si153": [-3.1, 0.0, -1.16], "O47": [1.56, 0.23, -2.84], "O72": [-1.87, 3.1, -0.48], "O179": [0.47, 4.22, -0.86], "O191": [-3.45, 1.3, -2.04], "O164": [-4.29, -0.47, -0.2], "O51": [-3.93, 0.21, 2.31], "Zr1": [2.73, 1.66, -3.69], "O210": [3.25, 2.72, -2.13]}}, "run_times": ["r²SCAN relaxation in our DFT code (225 atoms): 62 s on 16 vCPUs (AMD EPYC).", "r²SCAN single point with a search for lower states in our DFT code (225 atoms): 164 s on 16 vCPUs (AMD EPYC).", "sketches of the reaction's routes from a model of springs: 3 s on 2 vCPUs (AMD EPYC).", "searches for saddles and their ends with a learned potential, and not DFT (225 atoms): 71 s on one shared H100.", "r²SCAN single point in our DFT code, 4 runs (225 atoms): 37 to 78 s each on 16 vCPUs (AMD EPYC, Intel Xeon).", "r²SCAN relaxation of a reaction's end in our DFT code, 7 runs (225 atoms): 73 to 298 s each on 16 vCPUs (AMD EPYC, Intel Xeon).", "r²SCAN elastic band in our DFT code (225 atoms): 984 s on 16 vCPUs (AMD EPYC).", "r²SCAN relaxation of a reaction's end in our DFT code (225 atoms): 13 s on one H100.", "r²SCAN elastic band in our DFT code (225 atoms): 50 s on one H100.", "r²SCAN single point with a search for lower states in our DFT code, 3 runs (225 atoms): 13 to 15 s each on one H100.", "HSE06 relaxation in our DFT code (225 atoms): 460 s on 16 vCPUs (AMD EPYC).", "HSE06 single point with a search for lower states in our DFT code (225 atoms): 636 s on 32 vCPUs (AMD EPYC).", "HSE06 relaxation of a reaction's end in our DFT code (225 atoms): 497 s on 16 vCPUs (AMD EPYC).", "HSE06 relaxation of a reaction's end in our DFT code (225 atoms): 17 s on one H100.", "HSE06 elastic band in our DFT code (225 atoms): 100 s on one H100.", "HSE06 single point with a search for lower states in our DFT code, 3 runs (225 atoms): 38 to 45 s each on one H100.", "HISS single point with a search for lower states in our DFT code, 3 runs (225 atoms): 59 to 78 s each on one H100.", "HISS single point with a search for lower states in our DFT code (225 atoms): 663 s on 32 vCPUs (AMD EPYC).", "r²SCAN displacements of hydrogen in our DFT code, 3 runs (225 atoms): 244 to 330 s each on 16 vCPUs (AMD EPYC, Intel Xeon)."]}